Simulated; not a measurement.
{"formula": "VCoNiRh", "space_group": "Pmmm", "property": "magnetic ground state among collinear orders", "method": {"name": "r²SCAN", "program": "dft", "known_error": "On metals of V to Ni other than oxides and halides in our tests, it told rightly whether a magnet has a net moment or is an antiferromagnet in 82 of 96, made strong magnets' net moments 14% too large on average, and gave moments to 13 of 22 that have no magnetic order. Its competing phases and elements may have used any of our builds. Put on one zero, their energies agreed within 0.13 meV per atom in nine of ten, but about one magnetic run in fifty ended in another state."}, "notes": ["The moments are spins alone, and a site's is that within a sphere whose radius is about 0.4 of its atom's shortest bond.", "Moments that are too large can reverse the polarisation's sign, as they do in iron.", "r²SCAN puts the magnetic metals Cr, Fe and Co too low in energy beside many of their compounds, so one that has been made can seem unstable, most of all where that element is among its competing phases.", "In our tests r²SCAN made most magnetic metals' net moments too large, a few by over half. A weak moment can be several times too large, and even a large one may not be real."], "caution": "Some of these results are doubtful; see the notes after them.", "structure": {"cell": {"a": 3.582, "b": 3.634, "c": 3.665}, "sites": [["V", "1a", 0, 0, 0], ["Co", "1d", 0.5, 0, 0.5], ["Ni", "1g", 0, 0.5, 0.5], ["Rh", "1f", 0.5, 0.5, 0]], "relaxed_in": "r²SCAN", "starting_structure": "a calculated one from the Alexandria database"}, "values": {"magnetic_order": "ferrimagnetic", "kind_of_order_is_decided_in_this_method": true, "net_moment_μB_per_formula_unit": 0.85, "magnetisation_T": 0.21, "site_moments_μB": {"V": -1.03, "Co": 1.56, "Ni": 0.31, "Rh": 0.31}, "spin_polarisation_at_fermi_level_percent": -86, "list_of_orders": [{"order": "the ground state's order (spins opposed in all of the Co–V pairs at 2.56 Å, none of the Co–Co pairs at 3.58 Å, none at 3.64 Å and none at 3.67 Å)", "energy_meV_per_magnetic_atom": 0}, {"order": "spins opposed in none of the Co–Co pairs at 3.58 Å, all at 3.64 Å and none at 3.67 Å (0.1 μB on V)", "energy_meV_per_magnetic_atom": 35}, {"order": "spins opposed in all of the Co–Co pairs at 3.58 Å, none at 3.64 Å and all at 3.67 Å (no moment on V)", "energy_meV_per_magnetic_atom": 53}]}, "ground_state": {"method": "r²SCAN", "program": "dft", "energy_above_hull_meV_per_atom": 13}, "notes_on_the_results": {"notes": ["By their coarse meshes of k-points, the list's energies can be several meV off.", "The polarisation is averaged over about 0.1 eV, and is negative since it favours the minority spin.", "Spins are opposed in all of the Co–V pairs at 2.56 Å and in none of the Co–Co pairs at 3.58 Å.", "This is the lowest state found from 12 collinear starts. The list's distances and energies, per V or Co atom, are from rougher runs with fewer k-points, on the structure relaxed from parallel spins. Some spins of a parallel start turned over by themselves, so there is no relaxed parallel state to compare with. The list leaves out further states, from +56 up."]}}